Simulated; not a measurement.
{"series": "AlN with 3 X on cation sites and 1 cation vacancy, in a cell of 48 formula units, as a film at -2% strain", "what_changes": "the element X", "about": "These values are gathered from the members' own records, and the series may have further members that aren't given here. A pair of members is compared in the methods that have both. The methods disagree on it if two put it in opposite orders, each by more than any stated margin, and it's otherwise too close to tell if one is within that margin. Signs are counted likewise. A percentage is null where the mean size is within the margin. Agreement between methods doesn't show that they're right.", "quantities": [{"quantity": "the wurtzite phase's gap, in eV", "methods_and_checks": ["DFT, from structures that the learned potential PET-MAD proposed. Each semilocal functional has its own relaxations, and any other method is a single point on those of r²SCAN+rVV10. A film is a bulk cell, strained from its own composition's stress-free wurtzite phase. The gap counts a defect's level. The nearest checks against measurements follow. The HSE06 gap, against AlScN, AlBN, AlYN and ZnMgO films: 12% off on 13 values (mark 10%); the changes are 39% off; 7 of 8 go the right way. This missed our marks."], "members": [{"member": "Hf", "r²SCAN+rVV10": 3.16, "r²SCAN": 3.19, "PBEsol": 2.62, "LDA": 2.63, "HSE06": 3.96}, {"member": "Zr", "r²SCAN+rVV10": 2.84, "r²SCAN": 2.86, "PBEsol": 2.4, "LDA": 2.38, "HSE06": 3.69}, {"member": "Si", "r²SCAN+rVV10": 3.36, "r²SCAN": 3.37, "PBEsol": 2.68, "LDA": 2.94, "HSE06": 4.13}], "agreement": {"margin": 0.03, "all methods": {"on_each_member's_sign": {"agree": 3, "disagree": 0}, "on_each_pair's_order": {"agree": 3, "disagree": 0}}, "r²SCAN against r²SCAN+rVV10": {"on_each_member's_sign": {"agree": 3, "disagree": 0}, "on_each_pair's_order": {"agree": 3, "disagree": 0}, "mean_difference": 0.02, "mean_absolute_difference_as_percent_of_the_mean_size": 0.6, "mean_absolute_difference_in_changes_between_members_as_percent_of_their_mean_size": 3.8}, "PBEsol against r²SCAN+rVV10": {"on_each_member's_sign": {"agree": 3, "disagree": 0}, "on_each_pair's_order": {"agree": 3, "disagree": 0}, "mean_difference": -0.553, "mean_absolute_difference_as_percent_of_the_mean_size": 17.7, "mean_absolute_difference_in_changes_between_members_as_percent_of_their_mean_size": 46.2}, "LDA against r²SCAN+rVV10": {"on_each_member's_sign": {"agree": 3, "disagree": 0}, "on_each_pair's_order": {"agree": 3, "disagree": 0}, "mean_difference": -0.47, "mean_absolute_difference_as_percent_of_the_mean_size": 15.1, "mean_absolute_difference_in_changes_between_members_as_percent_of_their_mean_size": 21.2}, "HSE06 against r²SCAN+rVV10": {"on_each_member's_sign": {"agree": 3, "disagree": 0}, "on_each_pair's_order": {"agree": 3, "disagree": 0}, "mean_difference": 0.807, "mean_absolute_difference_as_percent_of_the_mean_size": 25.9, "mean_absolute_difference_in_changes_between_members_as_percent_of_their_mean_size": 15.4}}}, {"quantity": "the barrier to uniform reversal by the layered hexagonal structure, in meV per formula unit", "methods_and_checks": ["DFT, from structures that the learned potential PET-MAD proposed. Each semilocal functional has its own relaxations, and any other method is a single point on those of r²SCAN+rVV10. A film is a bulk cell, strained from its own composition's stress-free wurtzite phase. A barrier is its top over the starting state, so it leaves out the larger climb from any lower structure on the way. Barriers have no measured values. The nearest checks against measurements follow, for r²SCAN+rVV10. The steepest slope of a uniform reversal's energy against its polarisation, in stress-free cells, against alloy films' coercive fields: 4.0 times as large on 9 values (mark 50%). This missed our marks. In clamped AlScN it's 6 times. Films switch by nuclei and moving walls. That slope's relative changes, against those of coercive fields: the changes are 39% off; 12 of 14 go the right way. This met our marks."], "members": [{"member": "Hf", "r²SCAN+rVV10": 499.7, "r²SCAN": 501.4, "PBEsol": 461.2, "LDA": 474.6, "HSE06": 495.6}, {"member": "Zr", "r²SCAN+rVV10": 474.2, "r²SCAN": 476.8, "PBEsol": 433.9, "LDA": 444.7, "HSE06": 467.2}, {"member": "Si", "r²SCAN+rVV10": 557.7, "r²SCAN": 558.8, "PBEsol": 518.9, "LDA": 532.8, "HSE06": 553.1}], "agreement": {"margin": 2.0, "all methods": {"on_each_member's_sign": {"agree": 3, "disagree": 0}, "on_each_pair's_order": {"agree": 3, "disagree": 0}}, "r²SCAN against r²SCAN+rVV10": {"on_each_member's_sign": {"agree": 3, "disagree": 0}, "on_each_pair's_order": {"agree": 3, "disagree": 0}, "mean_difference": 1.8, "mean_absolute_difference_as_percent_of_the_mean_size": 0.4, "mean_absolute_difference_in_changes_between_members_as_percent_of_their_mean_size": 1.8}, "PBEsol against r²SCAN+rVV10": {"on_each_member's_sign": {"agree": 3, "disagree": 0}, "on_each_pair's_order": {"agree": 3, "disagree": 0}, "mean_difference": -39.2, "mean_absolute_difference_as_percent_of_the_mean_size": 7.7, "mean_absolute_difference_in_changes_between_members_as_percent_of_their_mean_size": 2.2}, "LDA against r²SCAN+rVV10": {"on_each_member's_sign": {"agree": 3, "disagree": 0}, "on_each_pair's_order": {"agree": 3, "disagree": 0}, "mean_difference": -26.5, "mean_absolute_difference_as_percent_of_the_mean_size": 5.2, "mean_absolute_difference_in_changes_between_members_as_percent_of_their_mean_size": 5.5}, "HSE06 against r²SCAN+rVV10": {"on_each_member's_sign": {"agree": 3, "disagree": 0}, "on_each_pair's_order": {"agree": 3, "disagree": 0}, "mean_difference": -5.23, "mean_absolute_difference_as_percent_of_the_mean_size": 1.0, "mean_absolute_difference_in_changes_between_members_as_percent_of_their_mean_size": 3.5}}}, {"quantity": "the barrier on the lowest free path found, in meV per formula unit", "methods_and_checks": ["DFT, from structures that the learned potential PET-MAD proposed. Each semilocal functional has its own relaxations, and any other method is a single point on those of r²SCAN+rVV10. A film is a bulk cell, strained from its own composition's stress-free wurtzite phase. A barrier is its top over the starting state, so it leaves out the larger climb from any lower structure on the way. On a free path the rows of atoms needn't reverse in step, so its barrier depends on the cell's size. The main method is r²SCAN+rVV10. The other methods have only the saddle that is highest in the main one. Barriers have no measured values. The nearest checks against measurements follow, for r²SCAN+rVV10. The steepest slope of a uniform reversal's energy against its polarisation, in stress-free cells, against alloy films' coercive fields: 4.0 times as large on 9 values (mark 50%). This missed our marks. In clamped AlScN it's 6 times. Films switch by nuclei and moving walls. That slope's relative changes, against those of coercive fields: the changes are 39% off; 12 of 14 go the right way. This met our marks."], "members": [{"member": "Hf", "r²SCAN+rVV10": 83.3, "r²SCAN": 79.1, "PBEsol": 81.9, "LDA": 85.7, "HSE06": 79.5}, {"member": "Zr", "r²SCAN+rVV10": 78.8, "r²SCAN": 74.5, "PBEsol": 77.9, "LDA": 81.9, "HSE06": 75.0}, {"member": "Si", "r²SCAN+rVV10": 79.3, "r²SCAN": 75.0, "PBEsol": 78.3, "LDA": 81.8, "HSE06": 75.6}], "agreement": {"margin": 2.0, "all methods": {"on_each_member's_sign": {"agree": 3, "disagree": 0}, "on_each_pair's_order": {"agree": 2, "disagree": 0, "too_close_to_tell": 1}}, "r²SCAN against r²SCAN+rVV10": {"on_each_member's_sign": {"agree": 3, "disagree": 0}, "on_each_pair's_order": {"agree": 2, "disagree": 0, "too_close_to_tell": 1}, "mean_difference": -4.27, "mean_absolute_difference_as_percent_of_the_mean_size": 5.3, "mean_absolute_difference_in_changes_between_members_as_percent_of_their_mean_size": 2.2}, "PBEsol against r²SCAN+rVV10": {"on_each_member's_sign": {"agree": 3, "disagree": 0}, "on_each_pair's_order": {"agree": 2, "disagree": 0, "too_close_to_tell": 1}, "mean_difference": -1.1, "mean_absolute_difference_as_percent_of_the_mean_size": 1.4, "mean_absolute_difference_in_changes_between_members_as_percent_of_their_mean_size": 11.1}, "LDA against r²SCAN+rVV10": {"on_each_member's_sign": {"agree": 3, "disagree": 0}, "on_each_pair's_order": {"agree": 2, "disagree": 0, "too_close_to_tell": 1}, "mean_difference": 2.67, "mean_absolute_difference_as_percent_of_the_mean_size": 3.3, "mean_absolute_difference_in_changes_between_members_as_percent_of_their_mean_size": 15.6}, "HSE06 against r²SCAN+rVV10": {"on_each_member's_sign": {"agree": 3, "disagree": 0}, "on_each_pair's_order": {"agree": 2, "disagree": 0, "too_close_to_tell": 1}, "mean_difference": -3.77, "mean_absolute_difference_as_percent_of_the_mean_size": 4.7, "mean_absolute_difference_in_changes_between_members_as_percent_of_their_mean_size": 2.2}}}, {"quantity": "the polarisation that reverses by the layered hexagonal structure, in μC/cm²", "methods_and_checks": ["DFT, from structures that the learned potential PET-MAD proposed. Each semilocal functional has its own relaxations, and any other method is a single point on those of r²SCAN+rVV10. A film is a bulk cell, strained from its own composition's stress-free wurtzite phase. The nearest checks against measurements follow, for r²SCAN+rVV10. The polarisation, against the remanent one of AlScN, AlBN, AlYN, AlGdN, GaScN and ZnMgO films: 7% off on 15 values (mark 10%); the changes are 37% off; 6 of 6 go the right way. This met our marks."], "members": [{"member": "Hf", "r²SCAN+rVV10": 138.1, "r²SCAN": 137.8, "PBEsol": 137.2, "LDA": 139.5}, {"member": "Zr", "r²SCAN+rVV10": 136.6, "r²SCAN": 136.4, "PBEsol": 135.6, "LDA": 137.4}, {"member": "Si", "r²SCAN+rVV10": 146.4, "r²SCAN": 146.0, "PBEsol": 145.5, "LDA": 148.0}], "agreement": {"margin": 0.3, "all methods": {"on_each_member's_sign": {"agree": 3, "disagree": 0}, "on_each_pair's_order": {"agree": 3, "disagree": 0}}, "r²SCAN against r²SCAN+rVV10": {"on_each_member's_sign": {"agree": 3, "disagree": 0}, "on_each_pair's_order": {"agree": 3, "disagree": 0}, "mean_difference": -0.3, "mean_absolute_difference_as_percent_of_the_mean_size": 0.2, "mean_absolute_difference_in_changes_between_members_as_percent_of_their_mean_size": 2.0}, "PBEsol against r²SCAN+rVV10": {"on_each_member's_sign": {"agree": 3, "disagree": 0}, "on_each_pair's_order": {"agree": 3, "disagree": 0}, "mean_difference": -0.933, "mean_absolute_difference_as_percent_of_the_mean_size": 0.7, "mean_absolute_difference_in_changes_between_members_as_percent_of_their_mean_size": 1.0}, "LDA against r²SCAN+rVV10": {"on_each_member's_sign": {"agree": 3, "disagree": 0}, "on_each_pair's_order": {"agree": 3, "disagree": 0}, "mean_difference": 1.27, "mean_absolute_difference_as_percent_of_the_mean_size": 0.9, "mean_absolute_difference_in_changes_between_members_as_percent_of_their_mean_size": 8.2}}}]}